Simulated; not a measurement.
{"formula": "Tl3PuF7", "space_group": "Cm", "property": "band gap", "method": {"name": "HSE06, without phonons or spin–orbit coupling", "program": "dft", "known_error": "We have no test on such magnets, and in our tests on four magnetic dioxides of actinides HSE06 missed the measured gap by 0.3 eV on average."}, "notes": ["The least direct gap is taken within one spin.", "Spin–orbit coupling, which is left out, splits a partly filled f shell, and may change this gap markedly.", "Coordinates of k are in the reciprocal axes of the conventional cell.", "The remaining notes are on the crystal's structure and ground state.", "A partly filled 5f shell has several states in r²SCAN, and a calculation can end in one that is up to 0.1 eV per atom above the lowest, with another gap and another ranking of the magnetic orders.", "r²SCAN puts the filled 5f levels of plutonium too high and the empty ones too low, so the real gap may be much wider than r²SCAN's, as it was by 1.5 to 2 eV in our tests of three dioxides.", "r²SCAN can choose the wrong magnetic order, or give one to a crystal that really has none."], "caution": "The crystal's structure or ground state is in some doubt; see the notes after the results.", "values": {"band_gap_eV": 3.13, "gap_type": "indirect, but nearly direct", "valence_top_at": "zone-boundary point k = (0.5, 0.5, 0)", "conduction_bottom_at": "Γ", "least_direct_gap_eV": 3.16, "least_direct_gap_at": "zone-boundary point k = (0.5, 0.5, 0)", "band_gap_with_spin_orbit_eV": null}, "structure": {"cell": {"a": 8.532, "b": 8.444, "c": 7.022, "beta": 118.59}, "sites": [["Tl", "2a", 0, 0, 0], ["Tl", "4b", -0.0059, 0.2471, 0.5257], ["Pu", "2a", 0.5431, 0, 0.0624], ["F", "2a", 0.3964, 0, 0.2555], ["F", "2a", 0.6298, 0, 0.8081], ["F", "2a", 0.8491, 0, 0.234], ["F", "4b", 0.1362, 0.2763, 0.2553], ["F", "4b", 0.3608, 0.1777, 0.8469]], "relaxed_in": "r²SCAN", "starting_structure": "a calculated one from the Alexandria database"}, "ground_state": {"method": "r²SCAN", "program": "dft", "energy_above_hull_meV_per_atom": 10, "band_gap_eV": 1.63, "band_gap_with_spin_orbit_eV": 1.54, "magnetic_order": "ferromagnetic", "kind_of_order_is_decided_in_this_method": false}, "notes_on_the_results": {"notes": ["Both edges belong to the majority spin.", "HSE06 with spin–orbit coupling isn't set up here for magnets. The change that the coupling makes in r²SCAN would leave a gap of 3.05 eV, but what it does to this partly filled shell there needn't hold in HSE06.", "The remaining notes are on the crystal's structure and ground state.", "The crystal's relaxation moved far from the starting structure.", "The ground state's moments on plutonium are the spins alone, without the orbital moments that spin–orbit coupling brings. The real moments on plutonium, and their order, may be quite different, or they may vanish.", "The magnetic order is undecided, since the lowest states are too close to rank with confidence."]}, "run_times": {"this_property": ["HSE06 single point with band energies, 2 runs (11 atoms, 36 k-points, bands at 8 k-points, spin-polarised): 4.0 to 16 min each on 16 vCPUs.", "PBEsol+U single point, 2 runs (11 atoms, 12 k-points, spin-polarised): 22 to 45 s each on 4 vCPUs (Intel Xeon).", "PBEsol+U search for the lowest filling of the orbitals (11 atoms, 12 k-points, spin-polarised, light settings): 84 s on 4 vCPUs (Intel Xeon).", "HSE06 single point with band energies, with its SCF unconverged (11 atoms, 36 k-points, bands at 8 k-points, spin-polarised): 53 s on 16 vCPUs (AMD EPYC).", "Together these used 5.7 vCPU-hours."]}}